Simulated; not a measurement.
{"formula": "In3GaN4", "space_group": "Cm", "property": "surface energy and band edges", "of": {"face": "(0 0 1)", "terminations": ["N, with Ga at 1.08 Å beneath it as cut", "N, with In at 0.52 Å and In at 1.01 Å beneath it as cut"]}, "method": {"name": "r²SCAN on a slab", "program": "dft"}, "notes": ["The cut breaks 13.7 In–N (2.11 to 2.20 Å) bonds per nm², for the two new faces together.", "The slab's two sides differ, so its energy and stress are their means, and any pair of numbers is in the order of the terminations.", "The slab is bare and stoichiometric. A learned potential (PET-OMat) chose its cut."], "caution": "Some of these results are doubtful; see the notes after them.", "structure": {"cell": {"a": 12.681, "b": 3.449, "c": 5.992, "beta": 117.93}, "sites": [["In", "2a", 0, 0, 0], ["In", "2a", 0.2441, 0, 0.9068], ["In", "2a", 0.4888, 0, 0.4893], ["Ga", "2a", 0.7457, 0, 0.4176], ["N", "2a", 0.1947, 0, 0.2137], ["N", "2a", 0.4337, 0, 0.0975], ["N", "2a", 0.6827, 0, 0.6624], ["N", "2a", 0.9213, 0, 0.5933]], "relaxed_in": "r²SCAN", "starting_structure": "an ordered model of a disordered alloy, made by putting other elements into a structure from the Materials Project or the Crystallography Open Database and relaxing it with the learned potential PET-OMat", "slab": {"atoms": 32, "thickness_A": 21.2, "surface_cell": {"a": 3.45, "b": 6.57, "gamma": 74.8}}}, "values": {"mean_surface_energy_J_per_m2": null, "ionisation_energy_eV": null, "electron_affinity_eV": null}, "ground_state": {"method": "r²SCAN", "program": "dft", "energy_above_hull_meV_per_atom": 47, "magnetic_order": "none"}, "notes_on_the_results": {"notes": ["As cut, the slab has an electric field inside, from a polar cut or from charge that passes between its sides, and it wasn't relaxed. Another termination of this face needn't have one. Such a field tilts a slab's levels, and makes its energy depend on its thickness. So its figures are unreliable, and none is given as a value.", "The remaining notes are on the crystal's structure and ground state.", "Another structure of this formula, one from the Materials Project in space group P6_3mc, lies 26 meV per atom below the crystal.", "In r²SCAN, a gap as narrow as this crystal's is often half the real one, or less."], "on_the_method": {"known_error": "None applies, since it gives no value."}}, "run_times": {"this_property": ["The learned potential PET-OMat, first guess at the structure, which DFT may not use (8 atoms): 6 s on 4 vCPUs (AMD EPYC).", "The learned potential PET-OMat, screening and relaxations of candidate slabs, 4 runs (at most 128 atoms): from 57 s (1 face) to 4.7 min (14 faces) on 16 vCPUs, summing to 7.8 min.", "r²SCAN single point, 27 runs: from 13 s (16 atoms, 150 k-points) to 4.1 min (64 atoms, 72 k-points, cell with vacuum) on 16 vCPUs (AMD EPYC), summing to 33 min.", "r²SCAN single point, 6 runs: from 19 s (8 atoms, 270 k-points) to 63 s (32 atoms, 25 k-points, cell with vacuum) on 4 vCPUs, summing to 2.9 min.", "r²SCAN relaxation in a fixed cell (32 atoms, 16 k-points, cell with vacuum, 4 steps): 99 s on 4 vCPUs (Intel Xeon 6975P-C).", "r²SCAN relaxation in a fixed cell, 7 runs (cell with vacuum): from 24 s (24 atoms, 28 k-points, 5 steps) to 3.3 min (64 atoms, 36 k-points, 6 steps) on 16 vCPUs (AMD EPYC), summing to 9.0 min.", "r²SCAN single point with band energies (48 atoms, 25 k-points, bands at 20 k-points, cell with vacuum): 62 s on 16 vCPUs (AMD EPYC).", "r²SCAN single point with band energies, 2 runs (8 atoms, bands at 1 k-point): 8 s (135 k-points) and 8 s (225 k-points) on 4 vCPUs (AMD EPYC).", "HSE06 single point (8 atoms, 135 k-points): 16 s on 16 vCPUs (AMD EPYC).", "HSE06 single point, 3 runs (cell with vacuum): from 7.2 min (32 atoms, 9 k-points) to 42 min (48 atoms, 12 k-points) on 16 vCPUs (AMD EPYC), summing to 64 min.", "Together these used 31 vCPU-hours.", "These runs were for 6 cuts of its faces together."]}}